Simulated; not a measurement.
{"formula": "Li10N3I", "space_group": "P-6m2", "property": "Bader charges", "method": {"name": "r²SCAN, with Bader's analysis of the density", "program": "our DFT code", "known_error": "In our tests on over 100 crystals, our DFT code's and VASP's mean charges of an element differed by 0.01 e in the median, and by about 0.3 e at most, in perchlorates, where our DFT code's match a calculation with all the electrons."}, "notes": ["A Bader charge is not an oxidation state: in a salt it's usually smaller, and in an alloy it also counts how the atoms share the space.", "Our own script averages the atoms' charges, and gives any maximum of the density on a bond between two like atoms of a non-metal or metalloid to those atoms.", "The values leave out spin–orbit coupling.", "The remaining notes are on the crystal's structure and ground state.", "The gap in r²SCAN is typically 20 to 30% too narrow, by our tests."], "values": {"mean_charges_e": {"Li": 0.86, "N": -2.51, "I": -1.04}, "mean_basin_volumes_Å3": {"Li": 3.7, "N": 33.1, "I": 50.4}}, "structure": {"cell": {"a": 7.428, "c": 3.911}, "sites": [["Li", "1a", 0, 0, 0], ["Li", "3j", 0.1614, 0.8386, 0], ["Li", "3j", 0.5542, 0.4458, 0], ["Li", "3k", 0.8411, 0.1589, 0.5], ["N", "3j", 0.8422, 0.1578, 0], ["I", "1d", "1/3", "2/3", 0.5]], "relaxed_in": "r²SCAN", "starting_structure": "a calculated one, made by putting other elements into a structure from the Materials Project or the Crystallography Open Database and relaxing it with the learned potential PET-OMat"}, "ground_state": {"method": "r²SCAN", "program": "our DFT code", "energy_above_hull_meV_per_atom": 0, "magnetic_order": "none"}, "run_times": {"this_property": ["Our DFT code, r²SCAN single point with Bader charges (14 atoms, 250 k-points): 22 s on 4 vCPUs (Intel Xeon)."]}}